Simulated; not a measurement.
{"formula": "V3AsN", "space_group": "Cmcm", "property": "magnetic ground state among collinear orders", "method": {"name": "r²SCAN", "program": "dft", "known_error": "On metals of V to Ni other than oxides and halides in our tests, it told rightly whether a magnet has a net moment or is an antiferromagnet in 82 of 96, made strong magnets' net moments 14% too large on average, and gave moments to 13 of 22 that have no magnetic order. Its competing phases and elements may have used one too. Put on one zero, their energies agreed within 0.13 meV per atom in nine of ten, but about one magnetic run in fifty ended in another state."}, "notes": ["The moments are spins alone, and a site's is that within a sphere whose radius is about 0.4 of its atom's shortest bond.", "A label such as V2 counts that element's sites, in the structure's order.", "r²SCAN can give a metal moments that are too large, or that the real one lacks, and can choose the wrong order."], "caution": "Some of these results are doubtful; see the notes after them.", "structure": {"cell": {"a": 3.239, "b": 9.996, "c": 7.494}, "sites": [["V", "4c", 0, 0.0435, 0.25], ["V", "8f", 0, 0.3799, 0.0519], ["As", "4c", 0, 0.7412, 0.25], ["N", "4a", 0, 0, 0]], "relaxed_in": "r²SCAN", "starting_structure": "a calculated one from the Materials Project"}, "values": {"magnetic_order": "antiferromagnetic", "kind_of_order_is_decided_in_this_method": true, "net_moment_μB_per_formula_unit": 0.0, "site_moments_μB": {"V2": [0.93, -0.93]}, "list_of_orders": [{"order": "the ground state's order (spins opposed in all of the V2–V2 pairs at 2.52 Å, all at 2.97 Å, all at 3.16 Å and all at 4.11 Å)", "energy_meV_per_magnetic_atom": -29}, {"order": "spins opposed in all of the V2–V2 pairs at 2.52 Å, none at 2.97 Å, all at 3.16 Å and all at 4.11 Å (0.7 μB on V)", "energy_meV_per_magnetic_atom": -8.3}, {"order": "spins opposed in all of the V2–V2 pairs at 2.52 Å, none at 2.97 Å, none at 3.16 Å and all at 4.11 Å (0.6 μB on V)", "energy_meV_per_magnetic_atom": -4.6}, {"order": "weak moments (0.1 μB on V)", "energy_meV_per_magnetic_atom": 0}]}, "ground_state": {"method": "r²SCAN", "program": "dft", "energy_above_hull_meV_per_atom": 61}, "notes_on_the_results": {"notes": ["By their coarse meshes of k-points, the list's energies can be several meV off.", "Spins are opposed in all of the V2–V2 pairs at 2.52 Å and in all at 2.97 Å. The pairs that N bridges at over 140° are V–N–V at 4.11 Å (180°), all opposed.", "This is the lowest state found from 16 collinear starts. The list's distances and energies, per magnetic atom, are from rougher runs with fewer k-points, on one structure close to the final one. With the two compared states relaxed and with the full k-points, this state lies 14.8 meV per magnetic atom below the state without moments. The atoms that count as magnetic here are 2/3 of the V."]}}